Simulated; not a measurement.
{"material": "AlN with Sc on 25% of the cation sites, as a (0001) film at +1% biaxial strain", "series": ["AlN with n Sc on cation sites, in a cell of 48 formula units, as a film at +1% strain: the number n changes", "AlN with 12 Sc on cation sites, in a cell of 48 formula units, as a film: the strain changes"], "method": "Plane-wave PAW DFT in our DFT code, with static nuclei, in a neutral periodic cell of 48 formula units, Al36Sc12N48. Structures were searched with the learned potential PET-MAD, which also proposed the steps, and relaxed on r²SCAN+rVV10's forces at the k-point (¼, ¼, ¼). Values in r²SCAN, PBEsol and LDA are each relaxed again in that functional, on its own lattice, and HSE06's are single points on the r²SCAN+rVV10 structures. Energies, gaps and charges are taken on four k-points that include Γ, after a search for lower electronic states, which also tries spin in the main method, and in the others if the gap is narrow. A gap is between the last filled and the first empty level there, a defect's included. The smooth cutoff is centred at 570 eV, or 510 eV in HSE06. The film is a bulk cell with no surfaces, whose plane is held at this strain from the same composition's stress-free wurtzite phase (positive is tensile). Its height is free. The cations are in one fixed quasi-random arrangement. Coordinations are Hoppe's effective ones, with their weighted bond lengths. The dopants' and vacancies' sites aren't searched again in the reversed state, so it can differ in energy. Uniform reversal is a climbing elastic band on which the columns of atoms along c are held in step. The atoms are otherwise free. A barrier is its top over the starting state. That top wasn't tested for a second unstable direction, so a lower way may lie beside it. The polarisation is half the charge that a reversal moves along c, by Berry phases. Those phases, and the images' and the reversed state's energies, are at (¼, ¼, ¼). The steepest slope is the field along c at which the band's own path would run downhill throughout. Nothing is relaxed in a field, so it only estimates the intrinsic coercive field. Real films switch by nuclei and moving walls, at lower fields. The free path holds no atoms, and its barrier depends on the cell's size. It was searched with PET-MAD, on which its way between the saddles rests. The other methods have only the saddle that is highest in the main one.", "known_errors": ["The checks against measurements give mean differences, for r²SCAN+rVV10 unless another method is named. Our marks were set beforehand. A value's is in brackets, and changes between compositions or stresses have to be within 50% of their size, with 80% going the right way.", "The polarisation, against the remanent one of AlScN, AlBN, AlYN, AlGdN, GaScN and ZnMgO films: 7% off on 15 values (mark 10%); the changes are 37% off; 6 of 6 go the right way. This met our marks.", "The steepest slope of a uniform reversal's energy against its polarisation, in stress-free cells, against alloy films' coercive fields: 4.0 times as large on 9 values (mark 50%). This missed our marks. In clamped AlScN it's 6 times. Films switch by nuclei and moving walls.", "That slope's relative changes, against those of coercive fields: the changes are 39% off; 12 of 14 go the right way. This met our marks.", "Barriers have no measured values. Other dopants weren't checked, nor the effects of vacancies.", "VASP's r²SCAN+rVV10 differs by 1% on 6 barriers (of 228 meV per formula unit on average).", "In undoped crystals, on 24 barriers (of 409 meV per formula unit on average), the differences from the RPA are 3% for r²SCAN+rVV10, 4% for r²SCAN, 8% for PBEsol, 4% for LDA and 2% for HSE06.", "The free path is searched twice, the second time harder, and the lower sound one is kept. ", "Our DFT code warns that the Berry phases' mesh is coarse, but 2×2×4 k-points changed 7 polarisations by 0.2% at most.", "Another quasi-random arrangement of the dopants changed 12 uniform barriers by 4% on average, and 19 meV per formula unit at most."], "starting_state": {"r²SCAN+rVV10": {"a_A": 3.252, "c_A": 4.943, "c_over_a": 1.52, "mean_u": 0.396, "least_and_most_buckling_of_a_column_A": [0.29, 0.59], "volume_per_cation_site_A3": 22.64, "by_element": {"Al": {"coordination": 4.0, "bond_A": 1.909, "bader_charge_e": 2.49}, "Sc": {"coordination": 4.0, "bond_A": 2.083, "bader_charge_e": 1.89}, "N": {"coordination": 3.8, "bond_A": 1.938, "bader_charge_e": -2.34}}, "mean_stress_in_the_plane_GPa": 3.3}, "gap_eV": {"r²SCAN+rVV10": 3.71, "HSE06": 4.59}}, "uniform_reversal": {"by the layered hexagonal structure": {"motion": "Each buckled layer flattens, and buckles the other way.", "barrier_meV_per_formula_unit": {"r²SCAN+rVV10": 215.5, "r²SCAN": 225.4, "PBEsol": 175.9, "LDA": 170.3, "HSE06": 214.1}, "polarisation_uC_per_cm2": {"r²SCAN+rVV10": 110.6, "r²SCAN": 111.2, "PBEsol": 108.8, "LDA": 109.4}, "steepest_slope_as_a_field_there_and_back_MV_per_cm": {"r²SCAN+rVV10": [22.7, 22.1], "r²SCAN": [23.4, 22.8], "PBEsol": [19.1, 18.6], "LDA": [19.1, 18.6]}, "reversed_state's_energy_meV_per_formula_unit": {"r²SCAN+rVV10": 3.9, "r²SCAN": 3.9, "PBEsol": 3.3, "LDA": 3.5}, "r²SCAN+rVV10": {"anions'_mean_travel_against_the_cations_A": 1.029, "effective_charge_of_an_anion_over_that_travel_e": -3.04, "images": {"charge_switched_uC_per_cm2": [0.0, 7.7, 18.3, 33.2, 52.4, 78.0, 110.5, 143.7, 170.3, 188.8, 202.8, 213.4, 221.2], "energy_meV_per_formula_unit": [0.0, 10.7, 41.5, 88.7, 141.7, 191.6, 215.2, 190.8, 138.3, 87.4, 44.2, 14.3, 3.9], "largest_force_left_eV_per_A": 0.03}}, "top": {"r²SCAN+rVV10": {"a_A": 3.252, "c_A": 4.417, "c_over_a": 1.358, "mean_u": 0.5001, "least_and_most_buckling_of_a_column_A": [-0.01, 0.0], "volume_per_cation_site_A3": 20.23, "by_element": {"Al": {"coordination": 3.8, "bond_A": 1.876, "bader_charge_e": 2.52}, "Sc": {"coordination": 4.5, "bond_A": 2.052, "bader_charge_e": 1.86}, "N": {"coordination": 3.8, "bond_A": 1.911, "bader_charge_e": -2.35}}, "mean_stress_in_the_plane_GPa": -21.6}, "gap_eV": {"r²SCAN+rVV10": 2.02, "HSE06": 2.82}}}}, "lowest_free_path_found": {"search": "PET-MAD relaxed 10 paths, towards 1 reversed state. The one that was kept, by its r²SCAN+rVV10 top, began as the route by the layered hexagonal structure, taken by single columns. It has 20 high summits in PET-MAD, of which r²SCAN+rVV10 refined 1.", "barrier_meV_per_formula_unit": {"r²SCAN+rVV10": 71.0, "r²SCAN": 69.3, "PBEsol": 67.4, "LDA": 69.2, "HSE06": 68.6}, "r²SCAN+rVV10": {"barrier_eV_per_cell": 3.41, "barrier_over_the_lowest_uniform_one": 0.33, "columns_at_the_top": {"under a fifth of the way": 10, "on their way": 1, "over four fifths of the way": 13}}, "top": {"r²SCAN+rVV10": {"a_A": 3.252, "c_A": 4.958, "c_over_a": 1.524, "mean_u": 0.5188, "least_and_most_buckling_of_a_column_A": [-0.59, 0.61], "volume_per_cation_site_A3": 22.71, "by_element": {"Al": {"coordination": 3.9, "bond_A": 1.899, "bader_charge_e": 2.5}, "Sc": {"coordination": 4.0, "bond_A": 2.082, "bader_charge_e": 1.89}, "N": {"coordination": 3.8, "bond_A": 1.929, "bader_charge_e": -2.35}}, "mean_stress_in_the_plane_GPa": 1.1}, "gap_eV": {"r²SCAN+rVV10": 3.17, "HSE06": 4.04}}}, "changes": {"from": "AlN with Sc on 25% of the cation sites, as a (0001) film at 0% biaxial strain", "the barrier to uniform reversal by the layered hexagonal structure, in meV per formula unit": {"r²SCAN+rVV10": -66.7, "r²SCAN": -66.1, "PBEsol": -64.3, "LDA": -66.2, "HSE06": -65.9, "methods_agree_on_the_sign": "yes"}, "the barrier on the lowest free path found, in meV per formula unit": {"r²SCAN+rVV10": -5.8, "r²SCAN": -5.1, "PBEsol": -6.0, "LDA": -6.7, "HSE06": -5.3, "methods_agree_on_the_sign": "yes"}, "the polarisation that reverses by the layered hexagonal structure, in μC/cm²": {"r²SCAN+rVV10": -6.3, "r²SCAN": -6.0, "PBEsol": -6.8, "LDA": -7.2, "methods_agree_on_the_sign": "yes"}}, "r²SCAN+rVV10_structure_at_the_top_by_the_layered_hexagonal_structure": {"cell_A": [[9.757, 0.0, 0.0], [0.0, 11.267, 0.0], [0.0, 0.0, 8.835]], "fractional_positions": {"Al": "0.9959 0.0067 0.9741; 0.1558 0.2542 0.9747; 0.9985 0.1647 0.2274; 0.1632 0.4135 0.2229; 0.9956 0.0023 0.4738; 0.1567 0.2509 0.4727; 0.9931 0.1675 0.7205; 0.1553 0.4166 0.7238; 0.9981 0.4988 0.9711; 0.0007 0.6689 0.2291; 0.1608 0.9214 0.2265; 0.9961 0.5012 0.4762; 0.1595 0.7523 0.4742; 0.9939 0.6656 0.7188; 0.1583 0.9191 0.7215; 0.3280 0.1719 0.2254; 0.5011 0.4105 0.2270; 0.5057 0.2469 0.4733; 0.3313 0.4949 0.9737; 0.5047 0.7437 0.9695; 0.5022 0.9209 0.2274; 0.5057 0.7505 0.4782; 0.5062 0.9153 0.7207; 0.8371 0.2515 0.9720; 0.6693 0.1617 0.2299; 0.6726 0.9982 0.4746; 0.8326 0.2488 0.4760; 0.6743 0.1622 0.7198; 0.8377 0.4158 0.7222; 0.6725 0.5034 0.9713; 0.8353 0.7491 0.9717; 0.8392 0.9184 0.2300; 0.6731 0.5006 0.4761; 0.8362 0.7520 0.4758; 0.6763 0.6703 0.7215; 0.8383 0.9162 0.7179", "Sc": "0.1568 0.7509 0.9736; 0.3316 0.9996 0.9755; 0.5050 0.2518 0.9789; 0.3332 0.9985 0.4729; 0.3258 0.1710 0.7228; 0.5089 0.4178 0.7227; 0.3323 0.6653 0.2238; 0.3295 0.4925 0.4724; 0.3319 0.6700 0.7229; 0.6745 0.9940 0.9738; 0.8370 0.4134 0.2249; 0.6705 0.6699 0.2254", "N": "0.9992 0.0038 0.2263; 0.1596 0.2495 0.2246; 0.9965 0.1652 0.4745; 0.1489 0.4111 0.4722; 0.9973 0.0047 0.7217; 0.1464 0.2566 0.7234; 0.9964 0.1691 0.9735; 0.1621 0.4180 0.9748; 0.0117 0.5081 0.2245; 0.1563 0.7588 0.2270; 0.9984 0.6649 0.4761; 0.1519 0.9144 0.4732; 0.9974 0.5023 0.7228; 0.1501 0.7565 0.7209; 0.9853 0.6575 0.9720; 0.1524 0.9254 0.9745; 0.3325 0.0033 0.2261; 0.5020 0.2442 0.2297; 0.3296 0.1816 0.4712; 0.5160 0.4105 0.4734; 0.3326 0.9878 0.7220; 0.5133 0.2409 0.7217; 0.3189 0.1776 0.9774; 0.5043 0.4290 0.9753; 0.3329 0.4823 0.2228; 0.4996 0.7620 0.2275; 0.3318 0.6771 0.4749; 0.5139 0.9130 0.4761; 0.3205 0.4909 0.7240; 0.5154 0.7525 0.7201; 0.3414 0.6596 0.9733; 0.5012 0.9030 0.9720; 0.6702 0.9975 0.2292; 0.8333 0.2374 0.2295; 0.6692 0.1626 0.4735; 0.8346 0.4152 0.4775; 0.6726 0.9980 0.7196; 0.8318 0.2511 0.7184; 0.6819 0.1687 0.9758; 0.8351 0.4147 0.9697; 0.6577 0.4942 0.2231; 0.8469 0.7579 0.2299; 0.6710 0.6658 0.4770; 0.8357 0.9168 0.4748; 0.6849 0.5089 0.7246; 0.8362 0.7537 0.7176; 0.6719 0.6679 0.9702; 0.8499 0.9083 0.9732"}}, "run_times": ["one route's r²SCAN+rVV10 relaxations and elastic bands in our DFT code, with starts and steps from PET-MAD (96 atoms): 659 s on 8 vCPUs (AMD EPYC).", "a search for paths with PET-MAD, and its r²SCAN+rVV10 saddles in our DFT code, 2 runs (96 atoms): 2,417 to 5,410 s each on 16 vCPUs (AMD EPYC).", "r²SCAN+rVV10 single points in our DFT code, with a search for lower electronic states and Bader charges (96 atoms): 248 s on 16 vCPUs (AMD EPYC).", "the phases, bands and saddle relaxed again in r²SCAN, in our DFT code, with steps from PET-MAD (96 atoms): 270 s on 8 vCPUs (AMD EPYC).", "r²SCAN single points in our DFT code, with a search for lower electronic states (96 atoms): 95 s on 16 vCPUs (AMD EPYC).", "the phases, bands and saddle relaxed again in PBEsol, in our DFT code, with steps from PET-MAD (96 atoms): 370 s on 8 vCPUs (AMD EPYC).", "PBEsol single points in our DFT code, with a search for lower electronic states (96 atoms): 37 s on 16 vCPUs (AMD EPYC).", "the phases, bands and saddle relaxed again in LDA, in our DFT code, with steps from PET-MAD (96 atoms): 283 s on 8 vCPUs (AMD EPYC).", "LDA single points in our DFT code, with a search for lower electronic states (96 atoms): 27 s on 16 vCPUs (AMD EPYC).", "HSE06 single points in our DFT code, with a search for lower electronic states (96 atoms): 23 s on one H200.", "r²SCAN+rVV10 single points in our DFT code, with a search for lower electronic states and Berry phases (96 atoms): 215 s on 16 vCPUs (AMD EPYC).", "r²SCAN single points in our DFT code, with a search for lower electronic states and Berry phases (96 atoms): 288 s on 16 vCPUs (AMD EPYC).", "PBEsol single points in our DFT code, with a search for lower electronic states and Berry phases (96 atoms): 61 s on 16 vCPUs (AMD EPYC).", "LDA single points in our DFT code, with a search for lower electronic states and Berry phases (96 atoms): 53 s on 16 vCPUs (AMD EPYC)."]}